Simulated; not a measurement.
{"formula": "LaHoPdSe3", "space_group": "P2_1/m", "property": "refractive index and optical absorption", "method": {"name": "r²SCAN by independent particles, moved to HSE06's gap, without excitons, local fields, phonons or spin–orbit coupling", "program": "our DFT code", "known_error": "We have no test with 4f electrons held in the core, and in our tests on 54 other crystals with direct gaps over 1.2 eV, it missed the refractive index measured below the gap by 3% on average."}, "notes": ["The onsets share the error of HSE06's gap. In our tests on nine compounds of Pd, Pt or Ir without moments, none an oxide, fluoride or chloride, HSE06 missed the measured gap by 0.3 eV on average, either way.", "Coordinates of k are in the reciprocal axes of the conventional cell.", "The remaining notes are on the crystal's structure and ground state.", "Ho is calculated as trivalent, with its 4f electrons held in the core, so their moment and levels are left out. Its PAW file is pslibrary's, regenerated with an added f projector that was set by agreement with VASP."], "caution": "Some of these results are doubtful; see the notes after them.", "values": {"refractive_index_at_long_wavelengths": 3.12, "electronic_permittivity": 9.71, "refractive_index_at_589_nm": 3.5, "refractive_index_at_589_nm_by_polarisation": {"at 39° from a": 3.23, "along b": 3.51, "at 25° from c": 3.73}, "birefringence_at_long_wavelengths": 0.136, "birefringence_at_589_nm": 0.498, "abbe_number": null, "onset_of_direct_absorption_at_1_per_μm_eV": 1.18, "onset_above_band_gap_eV": 0.73, "onset_of_direct_absorption_at_10_per_μm_eV": 2.22, "direct_absorption_at_589_nm_per_μm": 7.9, "efficiency_of_an_ideal_solar_cell_0.5_μm_thick_by_direct_absorption_percent": 8.5}, "structure": {"cell": {"a": 7.745, "b": 4.039, "c": 9.597, "beta": 104.58}, "sites": [["La", "2e", 0.2262, 0.25, 0.2948], ["Ho", "2e", 0.6933, 0.25, 0.1728], ["Pd", "2e", 0.0951, 0.25, 0.5969], ["Se", "2e", 0.06, 0.25, 0.8537], ["Se", "2e", 0.5787, 0.25, 0.8586], ["Se", "2e", 0.7089, 0.25, 0.4659]], "relaxed_in": "r²SCAN", "starting_structure": "a calculated one from the Alexandria database"}, "ground_state": {"method": "r²SCAN", "program": "our DFT code", "energy_above_hull_meV_per_atom": 25, "magnetic_order_without_4f_moments": "none"}, "notes_on_the_results": {"notes": ["Every transition is moved up by 0.30 eV, which makes the least direct gap 0.55 eV, as in HSE06. The band gap in HSE06 is 0.46 eV, and without phonons nothing is absorbed between the two.", "The transition across r²SCAN's least direct gap, at a point near k = (0.02, 0, 0.28), is weak: its Kane energy 2|p|²/m is 0.01 eV, as a mean over polarisations. The first transition at that point whose mean Kane energy is 1 eV or more lies 2.32 eV higher.", "Direct absorption that is under 1 per μm, but can still matter in a thick piece, begins at the least direct gap of 0.55 eV.", "Some polarisation reaches 1 per μm at 1.06 eV, and at 1.59 eV all of them do, a spread of 0.52 eV. The first polarisation lies at 37° from a and the last at 6° from c, 74° apart.", "Up to 8 eV, the mean ε₂, smoothed by 0.1 eV, has peaks of 9.4 at 3.6 eV and 9.1 at 5.7 eV.", "Light of 589 nm lies above the direct gap, so the index there is the real part of a complex one, which we haven't tested and which can change fast with the wavelength. The mean index rises by 0.3406 from 656 to 486 nm, for an Abbe number of 7.3, which doesn't count, since the crystal absorbs at or near those wavelengths.", "Sunlight (AM1.5G) offers 66.8 mA/cm² above the band gap of 0.46 eV, of which a film 500 nm thick on a mirror, with no reflection at its front, absorbs 47.1 by direct transitions. With only the radiative loss of a perfect absorber with that gap, a film's efficiency would be 8.5%. That is as uncertain as the absorption near the edge.", "The shift exceeds the gap that it corrects, so the strength of the absorption near the edge is uncertain. The 4f electrons of Ho are held in the core, so every transition from or to them is missing, and the real crystal can absorb light below these onsets. r²SCAN misplaces the f levels of La, so the transitions from or to them are unreliable.", "The remaining notes are on the crystal's structure and ground state.", "In r²SCAN, a gap as narrow as this crystal's is often half the real one, or less."]}, "run_times": {"this_property": ["Our DFT code, HSE06 single point with band energies, 4 runs (12 atoms, 70 k-points): from 6.8 min (bands at 3 k-points) to 14 min (bands at 14 k-points) on 16 vCPUs (Intel Xeon), summing to 44 min.", "Our DFT code, HSE06 single point (12 atoms, 70 k-points): 4.8 min on 16 vCPUs (Intel Xeon).", "Our DFT code, r²SCAN single point with independent-particle optics (12 atoms, 120 k-points, 60-point k-mesh for the optics, 186 bands, k·p interpolation between the k-points): 3.8 min on 4 vCPUs (Intel Xeon).", "Our DFT code, r²SCAN single point with independent-particle optics (12 atoms, 120 k-points, 1 k-point for the optics, 60 empty bands): 1.9 min on 4 vCPUs (Intel Xeon).", "Together these used 13 vCPU-hours."]}}